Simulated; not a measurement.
{"subject": "Diffusion of Rh along the Σ5 (210)[001] symmetric tilt boundary of Ir (fcc)", "series": ["Solutes and the host's own atoms diffusing along the Σ5 (210)[001] symmetric tilt boundary of Ir (fcc), in which the moving element changes", "Diffusion of Rh along grain boundaries of Ir (fcc), in which the boundary changes", "Diffusion of Rh along the Σ5 (210)[001] symmetric tilt boundary of metals, in which the host changes"], "method": "Plane-wave PAW r²SCAN, at a cutoff of 570 eV, with no spin–orbit coupling, zero-point energy, tunnelling or entropy. The periodic cell has 150 sites and one defect, 8.6 Å from its images. Its size is fixed, as are the atoms at its second boundary, 13.3 Å away. The perfect crystal's cell has 108 sites, and meshes that are about as dense. A learned potential proposed the defect's forms and the hops between them, some of several atoms at once, within about 4.5 Å of the boundary. An optimiser of ours then relaxed on r²SCAN's forces the forms that might be lowest, and the forms and saddles of the lowest routes, aiming at 0.03 eV/Å, on 5 k-points and with a Gaussian smearing of 0.25 eV. Those runs had no spin. It passed by those of the host's hops that the potential, corrected by the case's DFT results, put about 0.3 eV or more under their route's top. Hops in which atoms pass from site to site in a ring round the cell were left out. Each relaxed hop was traced from end to end, in steps that move no atom by more than about 1 Å, so a short one may have no points but its ends and its top. No frequencies were calculated. Each energy is a single point on 25 k-points, with a search for lower electronic states, extrapolated from a smearing of 0.15 eV. There the program solves a few k-points and interpolates to the rest, and the search's trials take a coarser mesh. The other methods are such single points on r²SCAN's deciding structures, on 25 k-points, scaled to their own volume of Ir: PBEsol (360 eV, lengths × 0.9959) and RPBE (360 eV, lengths × 1.011). Lengths, charges and moments are r²SCAN's. A route is a chain of hops that carries Rh on without end, at least partly along the named direction, and its migration barrier is its highest point over that defect's lowest form. A guest and its vacancy or extra atom travel together, within about half the cell's width, so routes on which they part are left out. Each activation energy counts from the lowest state in its own cell, so where the boundary binds the mover it can have a higher one than the crystal and still carry more. An activation energy adds the cost of forming that defect from the lowest state of Rh in the same cell, with the host's atoms taken from or given to the perfect crystal.", "known_errors": "In random cases without a gap, a second search, twice as hard and on another potential, changed the easiest direction's value by 0.03 eV on average (2% of the mean value), and by over 0.1 eV in 4 of 32, and the other direction's by 0.02 eV on average (1% of the mean value), and by over 0.1 eV in 3 of 32. In tests, mostly of metals' grain boundaries, a new search in a cell of about twice the area changed the easiest direction's value by 0.15 eV on average (8% of the mean value), and by over 0.1 eV in 7 of 12, and the other direction's by 0.13 eV on average (6% of the mean value), and by over 0.1 eV in 3 of 11. One ordered boundary or interface at 0 K isn't a real one, which is more disordered and has many routes.", "lab_check": "This sort missed its lab check, of activation energies in metals. Differences between guests in one metal were off by 0.41 eV, or 148% of their measured size. Differences between metals' self-diffusion were off by 0.50 eV, or 54% of their measured size. Most guests' measurements are of the triple product, which includes segregation, and were compared with the route's top over the guest in the perfect crystal. The median of three of our higher-energy boundaries stood for a polycrystal. Each was taken in its easiest direction, though a real polycrystal needs the harder ones too.", "clean_boundary": {"method": "r²SCAN", "crystal": "fcc", "sigma": 5, "disorientation_deg": 36.87, "energy_J_m2": 1.634, "excess_volume_A": 0.4, "work_of_separation_J_m2": 5.07, "roomiest_hole_radius_A": 2.25, "roomiest_hole_radius_in_the_bulk_A": 1.92, "repeat_in_coincidence_cells": 1, "found_by": "A search of 5,099 trials on interatomic potentials, ranked by the learned PET-MAD, varied the grains' slide, the boundary's number of atoms and its repeat, at the crystal's composition. r²SCAN relaxed the lowest candidates, and this is the lowest of those that ended soundly, or the simplest that ties with it."}, "in_the_perfect_crystal": [{"defect": "Rh on a site", "searched": {"PET-MAD": {"starts": 5, "forms": 1}, "r²SCAN": {"forms": 1}}, "forms": [{"form": "A", "Rh": {"neighbours_A": {"Ir": [2.72, 2.72, 2.72, 2.72, 2.72, 2.72, 2.72, 2.72, 2.72, 2.72, 2.72, 2.72]}, "next_atom_beyond_those_A": 3.84, "Voronoi_volume_A3": 14.2, "from_the_nearest_Ir_site_A": 0.0, "Bader_charge_e": 0.13}, "over_the_lowest_form_eV": {"r²SCAN": 0.0}}], "lowest_form_over_the_lowest_state_of_Rh_here_eV": {"r²SCAN": 0.0, "PBEsol": 0.0, "RPBE": 0.0}}, {"defect": "Rh in place of Ir, with one Ir vacancy", "searched": {"PET-MAD": {"starts": 20, "forms": 6, "paths": 17}, "r²SCAN": {"forms": 8, "paths": 2, "further_tops_looked_at": 3}}, "forms": [{"form": "A", "Rh": {"neighbours_A": {"Ir": [2.72, 2.72, 2.72, 2.72, 2.72, 2.72, 2.72, 2.72, 2.73, 2.73, 2.74, 2.74]}, "next_atom_beyond_those_A": 3.84, "Voronoi_volume_A3": 14.3, "from_the_nearest_Ir_site_A": 0.0, "Bader_charge_e": 0.13}, "emptiest_Ir_site_before_it_was_emptied": {"neighbours_A": {"Ir": [2.72, 2.72, 2.72, 2.72, 2.72, 2.72, 2.72, 2.72, 2.72, 2.72, 2.72, 2.72]}, "next_atom_beyond_those_A": 3.84, "Voronoi_volume_A3": 14.2}, "nearest_atom_to_that_site_now_A": 2.67, "Rh_to_that_A": 4.7, "over_the_lowest_form_eV": {"r²SCAN": 0.0}}, {"form": "B", "Rh": {"neighbours_A": {"Ir": [2.72, 2.72, 2.72, 2.72, 2.72, 2.72, 2.72, 2.72, 2.72, 2.72, 2.72, 2.72]}, "next_atom_beyond_those_A": 3.84, "Voronoi_volume_A3": 14.2, "from_the_nearest_Ir_site_A": 0.0, "Bader_charge_e": 0.14}, "emptiest_Ir_site_before_it_was_emptied": {"neighbours_A": {"Ir": [2.72, 2.72, 2.72, 2.72, 2.72, 2.72, 2.72, 2.72, 2.72, 2.72, 2.72, 2.72]}, "next_atom_beyond_those_A": 3.84, "Voronoi_volume_A3": 14.2}, "nearest_atom_to_that_site_now_A": 2.68, "Rh_to_that_A": 6.66, "over_the_lowest_form_eV": {"r²SCAN": 0.02}}, {"form": "C", "Rh": {"neighbours_A": {"Ir": [2.68, 2.68, 2.68, 2.68, 2.7, 2.7, 2.74, 2.74, 2.74, 2.74, 2.77]}, "next_atom_beyond_those_A": 3.77, "Voronoi_volume_A3": 15.3, "from_the_nearest_Ir_site_A": 0.05, "Bader_charge_e": 0.14}, "emptiest_Ir_site_before_it_was_emptied": {"neighbours_A": {"Ir": [2.72, 2.72, 2.72, 2.72, 2.72, 2.72, 2.72, 2.72, 2.72, 2.72, 2.72, 2.72]}, "next_atom_beyond_those_A": 3.84, "Voronoi_volume_A3": 14.2}, "nearest_atom_to_that_site_now_A": 2.67, "Rh_to_that_A": 2.67, "over_the_lowest_form_eV": {"r²SCAN": 0.05}}, {"form": "D", "Rh": {"neighbours_A": {"Ir": [2.7, 2.7, 2.7, 2.71, 2.72, 2.72, 2.72, 2.72, 2.74, 2.74, 2.74, 2.74]}, "next_atom_beyond_those_A": 3.83, "Voronoi_volume_A3": 14.2, "from_the_nearest_Ir_site_A": 0.02, "Bader_charge_e": 0.12}, "emptiest_Ir_site_before_it_was_emptied": {"neighbours_A": {"Ir": [2.72, 2.72, 2.72, 2.72, 2.72, 2.72, 2.72, 2.72, 2.72, 2.72, 2.72, 2.72]}, "next_atom_beyond_those_A": 3.84, "Voronoi_volume_A3": 14.2}, "nearest_atom_to_that_site_now_A": 2.68, "Rh_to_that_A": 3.82, "over_the_lowest_form_eV": {"r²SCAN": 0.05}}, {"form": "E", "Rh": {"neighbours_A": {"Ir": [2.72, 2.72, 2.72, 2.72, 2.72, 2.72, 2.72, 2.72, 2.73, 2.73, 2.73, 2.73]}, "next_atom_beyond_those_A": 3.84, "Voronoi_volume_A3": 14.3, "from_the_nearest_Ir_site_A": 0.0, "Bader_charge_e": 0.14}, "emptiest_Ir_site_before_it_was_emptied": {"neighbours_A": {"Ir": [2.72, 2.72, 2.72, 2.72, 2.72, 2.72, 2.72, 2.72, 2.72, 2.72, 2.72, 2.72]}, "next_atom_beyond_those_A": 3.84, "Voronoi_volume_A3": 14.2}, "nearest_atom_to_that_site_now_A": 2.68, "Rh_to_that_A": 8.16, "over_the_lowest_form_eV": {"r²SCAN": 0.05}}], "lowest_form_over_the_lowest_state_of_Rh_here_eV": {"r²SCAN": 1.66, "PBEsol": 1.9, "RPBE": 1.57}, "main_hops": [{"hop": 1, "between_forms": ["C", "C"], "atoms_that_move_A": [["Rh", 2.61]], "Rh_at_the_top": {"neighbours_A": {"Ir": [2.49, 2.49, 2.49, 2.49, 2.92, 2.92, 2.93, 2.93]}, "next_atom_beyond_those_A": 3.58, "Voronoi_volume_A3": 17.7, "Bader_charge_e": 0.2}, "top_over_its_two_ends_eV": {"r²SCAN": [2.26, 2.26]}, "top_over_the_lowest_form_eV": {"r²SCAN": 2.31}}, {"hop": 2, "between_forms": ["C", "D"], "atoms_that_move_A": [["Ir", 2.63]], "Ir_at_the_top": {"neighbours_A": {"Ir": [2.48, 2.49, 2.49, 2.49, 2.88, 2.9, 2.93], "Rh": [2.91]}, "next_atom_beyond_those_A": 3.58, "Voronoi_volume_A3": 17.7, "Bader_charge_e": 0.08}, "top_over_its_two_ends_eV": {"r²SCAN": [2.62, 2.62]}, "top_over_the_lowest_form_eV": {"r²SCAN": 2.67}}], "lowest_route_in_any_direction": {"hops_in_a_repeat": 7, "repeat_A": 2.72, "highest_hop": 2, "migration_barrier_eV": {"r²SCAN": 2.67, "PBEsol": 2.81, "RPBE": 2.49}}}, {"defect": "Rh as an interstitial, or on a site beside an interstitial Ir atom", "not_calculated": "The learned potential put this defect's forms, and any routes that it found, over 1 eV above another's."}], "at_the_boundary": [{"defect": "Rh on a site", "searched": {"PET-MAD": {"starts": 26, "forms": 10}, "r²SCAN": {"forms": 6}}, "forms": [{"form": "A", "Rh": {"height_A": 0.03, "neighbours_A": {"Ir": [2.81, 2.81, 2.81, 2.82, 2.83, 2.84, 2.85, 2.85, 2.86, 2.86, 2.93, 2.93]}, "next_atom_beyond_those_A": 3.84, "Voronoi_volume_A3": 17.0, "from_the_nearest_Ir_site_A": 0.01, "Bader_charge_e": 0.12}, "over_the_lowest_form_eV": {"r²SCAN": 0.0}}, {"form": "B", "Rh": {"height_A": 3.71, "neighbours_A": {"Ir": [2.63, 2.69, 2.69, 2.7, 2.7, 2.71, 2.71, 2.72, 2.75, 2.75, 2.77, 2.77]}, "next_atom_beyond_those_A": 3.78, "Voronoi_volume_A3": 14.2, "from_the_nearest_Ir_site_A": 0.01, "Bader_charge_e": 0.12}, "over_the_lowest_form_eV": {"r²SCAN": 0.08}}], "lowest_form_over_the_lowest_state_of_Rh_here_eV": {"r²SCAN": 0.0, "PBEsol": 0.0, "RPBE": 0.0}}, {"defect": "Rh in place of Ir, with one Ir vacancy", "searched": {"PET-MAD": {"starts": 224, "forms": 240, "paths": 936}, "r²SCAN": {"forms": 53, "paths": 17, "further_tops_looked_at": 18}}, "forms": [{"form": "A", "Rh": {"height_A": 0.02, "neighbours_A": {"Ir": [2.78, 2.8, 2.8, 2.8, 2.83, 2.83, 2.83, 2.84, 2.89, 2.89, 2.97, 3.0]}, "next_atom_beyond_those_A": 3.82, "Voronoi_volume_A3": 17.0, "from_the_nearest_Ir_site_A": 0.02, "Bader_charge_e": 0.12}, "emptiest_Ir_site_before_it_was_emptied": {"height_A": 3.71, "neighbours_A": {"Ir": [2.64, 2.69, 2.69, 2.7, 2.7, 2.71, 2.72, 2.72, 2.74, 2.74, 2.77, 2.77]}, "next_atom_beyond_those_A": 3.79, "Voronoi_volume_A3": 14.2}, "nearest_atom_to_that_site_now_A": 2.5, "Rh_to_that_A": 4.96, "over_the_lowest_form_eV": {"r²SCAN": 0.0}}, {"form": "B", "Rh": {"height_A": 0.07, "neighbours_A": {"Ir": [2.76, 2.79, 2.79, 2.83, 2.83, 2.85, 2.85, 2.85, 2.86, 2.86, 2.89, 2.95]}, "next_atom_beyond_those_A": 3.83, "Voronoi_volume_A3": 16.8, "from_the_nearest_Ir_site_A": 0.05, "Bader_charge_e": 0.12}, "emptiest_Ir_site_before_it_was_emptied": {"height_A": 3.71, "neighbours_A": {"Ir": [2.64, 2.69, 2.69, 2.7, 2.7, 2.71, 2.72, 2.72, 2.74, 2.74, 2.77, 2.77]}, "next_atom_beyond_those_A": 3.79, "Voronoi_volume_A3": 14.2}, "nearest_atom_to_that_site_now_A": 2.49, "Rh_to_that_A": 3.99, "over_the_lowest_form_eV": {"r²SCAN": 0.04}}, {"form": "C", "Rh": {"height_A": 3.72, "neighbours_A": {"Ir": [2.62, 2.68, 2.69, 2.7, 2.7, 2.7, 2.73, 2.75, 2.75, 2.76, 2.76, 2.77]}, "next_atom_beyond_those_A": 3.78, "Voronoi_volume_A3": 14.2, "from_the_nearest_Ir_site_A": 0.02, "Bader_charge_e": 0.11}, "emptiest_Ir_site_before_it_was_emptied": {"height_A": 3.71, "neighbours_A": {"Ir": [2.64, 2.69, 2.69, 2.7, 2.7, 2.71, 2.72, 2.72, 2.74, 2.74, 2.77, 2.77]}, "next_atom_beyond_those_A": 3.79, "Voronoi_volume_A3": 14.2}, "nearest_atom_to_that_site_now_A": 2.49, "Rh_to_that_A": 4.69, "over_the_lowest_form_eV": {"r²SCAN": 0.08}}, {"form": "D", "Rh": {"height_A": 1.86, "neighbours_A": {"Ir": [2.64, 2.67, 2.7, 2.73, 2.73, 2.76, 2.76, 2.78, 2.81, 2.81]}, "next_atom_beyond_those_A": 3.62, "Voronoi_volume_A3": 16.9, "from_the_nearest_Ir_site_A": 0.04, "Bader_charge_e": 0.15}, "emptiest_Ir_site_before_it_was_emptied": {"height_A": 1.23, "neighbours_A": {"Ir": [2.41, 2.62, 2.62, 2.63, 2.64, 2.69, 2.69, 2.81, 2.87, 2.87]}, "next_atom_beyond_those_A": 3.68, "Voronoi_volume_A3": 15.0}, "nearest_atom_to_that_site_now_A": 2.2, "Rh_to_that_A": 2.66, "over_the_lowest_form_eV": {"r²SCAN": 0.13}}, {"form": "E", "Rh": {"height_A": 0.99, "neighbours_A": {"Ir": [2.67, 2.7, 2.7, 2.74, 2.74, 2.77, 2.77, 2.79, 2.8]}, "next_atom_beyond_those_A": 3.81, "Voronoi_volume_A3": 18.5, "from_the_nearest_Ir_site_A": 0.25, "Bader_charge_e": 0.17}, "emptiest_Ir_site_before_it_was_emptied": {"height_A": 1.17, "neighbours_A": {"Ir": [2.41, 2.62, 2.62, 2.62, 2.64, 2.69, 2.69, 2.83, 2.85, 2.85]}, "next_atom_beyond_those_A": 3.68, "Voronoi_volume_A3": 14.9}, "nearest_atom_to_that_site_now_A": 2.16, "Rh_to_that_A": 2.16, "over_the_lowest_form_eV": {"r²SCAN": 0.15}}, {"form": "F", "Rh": {"height_A": 1.87, "neighbours_A": {"Ir": [2.68, 2.68, 2.71, 2.72, 2.72, 2.76, 2.76, 2.77, 2.8, 2.81]}, "next_atom_beyond_those_A": 3.64, "Voronoi_volume_A3": 16.7, "from_the_nearest_Ir_site_A": 0.03, "Bader_charge_e": 0.14}, "emptiest_Ir_site_before_it_was_emptied": {"height_A": 1.23, "neighbours_A": {"Ir": [2.41, 2.62, 2.62, 2.63, 2.64, 2.69, 2.69, 2.81, 2.87, 2.87]}, "next_atom_beyond_those_A": 3.68, "Voronoi_volume_A3": 15.0}, "nearest_atom_to_that_site_now_A": 2.2, "Rh_to_that_A": 2.61, "over_the_lowest_form_eV": {"r²SCAN": 0.16}}, {"form": "G", "Rh": {"height_A": 1.22, "neighbours_A": {"Ir": [2.39, 2.61, 2.61, 2.62, 2.65, 2.68, 2.69, 2.8, 2.86, 2.9]}, "next_atom_beyond_those_A": 3.67, "Voronoi_volume_A3": 14.9, "from_the_nearest_Ir_site_A": 0.03, "Bader_charge_e": 0.11}, "emptiest_Ir_site_before_it_was_emptied": {"height_A": 1.17, "neighbours_A": {"Ir": [2.41, 2.62, 2.62, 2.62, 2.64, 2.69, 2.69, 2.83, 2.85, 2.85]}, "next_atom_beyond_those_A": 3.68, "Voronoi_volume_A3": 14.9}, "nearest_atom_to_that_site_now_A": 2.21, "Rh_to_that_A": 4.54, "over_the_lowest_form_eV": {"r²SCAN": 0.26}}, {"form": "H", "Rh": {"height_A": 1.26, "neighbours_A": {"Ir": [2.4, 2.59, 2.6, 2.6, 2.62, 2.67, 2.84, 2.85, 2.93]}, "next_atom_beyond_those_A": 3.64, "Voronoi_volume_A3": 16.8, "from_the_nearest_Ir_site_A": 0.05, "Bader_charge_e": 0.12}, "emptiest_Ir_site_before_it_was_emptied": {"height_A": 1.9, "neighbours_A": {"Ir": [2.63, 2.69, 2.69, 2.73, 2.74, 2.74, 2.75, 2.77, 2.77, 2.8, 2.8]}, "next_atom_beyond_those_A": 3.74, "Voronoi_volume_A3": 15.5}, "nearest_atom_to_that_site_now_A": 2.48, "Rh_to_that_A": 2.71, "over_the_lowest_form_eV": {"r²SCAN": 0.69}}, {"form": "I", "Rh": {"height_A": 1.22, "neighbours_A": {"Ir": [2.4, 2.63, 2.63, 2.63, 2.66, 2.67, 2.7, 2.78, 2.9, 2.92]}, "next_atom_beyond_those_A": 3.68, "Voronoi_volume_A3": 15.1, "from_the_nearest_Ir_site_A": 0.06, "Bader_charge_e": 0.12}, "emptiest_Ir_site_before_it_was_emptied": {"height_A": 1.84, "neighbours_A": {"Ir": [2.62, 2.69, 2.69, 2.74, 2.74, 2.74, 2.75, 2.77, 2.77, 2.8, 2.8]}, "next_atom_beyond_those_A": 3.74, "Voronoi_volume_A3": 15.5}, "nearest_atom_to_that_site_now_A": 2.45, "Rh_to_that_A": 5.58, "over_the_lowest_form_eV": {"r²SCAN": 0.69}}, {"form": "J", "Rh": {"height_A": 1.2, "neighbours_A": {"Ir": [2.39, 2.63, 2.64, 2.65, 2.66, 2.68, 2.69, 2.78, 2.91, 2.94]}, "next_atom_beyond_those_A": 3.72, "Voronoi_volume_A3": 15.2, "from_the_nearest_Ir_site_A": 0.1, "Bader_charge_e": 0.11}, "emptiest_Ir_site_before_it_was_emptied": {"height_A": 1.84, "neighbours_A": {"Ir": [2.62, 2.69, 2.69, 2.74, 2.74, 2.74, 2.75, 2.77, 2.77, 2.8, 2.8]}, "next_atom_beyond_those_A": 3.74, "Voronoi_volume_A3": 15.5}, "nearest_atom_to_that_site_now_A": 2.47, "Rh_to_that_A": 3.94, "over_the_lowest_form_eV": {"r²SCAN": 0.72}}, {"form": "K", "Rh": {"height_A": 1.31, "neighbours_A": {"Ir": [2.43, 2.52, 2.53, 2.63, 2.71, 2.8, 2.87, 2.89, 2.93]}, "next_atom_beyond_those_A": 3.25, "Voronoi_volume_A3": 15.7, "from_the_nearest_Ir_site_A": 0.38, "Bader_charge_e": 0.08}, "emptiest_Ir_site_before_it_was_emptied": {"height_A": 1.23, "neighbours_A": {"Ir": [2.41, 2.62, 2.62, 2.63, 2.64, 2.69, 2.69, 2.81, 2.87, 2.87]}, "next_atom_beyond_those_A": 3.68, "Voronoi_volume_A3": 15.0}, "nearest_atom_to_that_site_now_A": 1.86, "Rh_to_that_A": 4.38, "host_atoms_well_off_their_sites": 1, "over_the_lowest_form_eV": {"r²SCAN": 0.95}}], "lowest_form_over_the_lowest_state_of_Rh_here_eV": {"r²SCAN": 1.31, "PBEsol": 1.57, "RPBE": 1.26}, "main_hops": [{"hop": 1, "between_forms": ["H", "D"], "atoms_that_move_A": [["Rh", 2.68]], "Rh_at_the_top": {"height_A": 1.19, "neighbours_A": {"Ir": [2.46, 2.54, 2.59, 2.61, 2.85, 2.89]}, "next_atom_beyond_those_A": 3.18, "Voronoi_volume_A3": 18.8, "Bader_charge_e": 0.16}, "top_over_its_two_ends_eV": {"r²SCAN": [0.55, 1.1]}, "top_over_the_lowest_form_eV": {"r²SCAN": 1.24}}, {"hop": 2, "between_forms": ["one that isn't listed", "H"], "atoms_that_move_A": [["Ir", 1.97]], "Ir_at_the_top": {"height_A": 1.15, "neighbours_A": {"Ir": [2.45, 2.54, 2.59, 2.6, 2.82, 2.92], "Rh": [3.1]}, "next_atom_beyond_those_A": 3.3, "Voronoi_volume_A3": 18.6, "Bader_charge_e": 0.03}, "top_over_the_lowest_form_eV": {"r²SCAN": 1.5}}, {"hop": 3, "between_forms": ["one that isn't listed", "J"], "atoms_that_move_A": [["Ir", 1.99]], "Ir_at_the_top": {"height_A": 1.11, "neighbours_A": {"Ir": [2.45, 2.54, 2.58, 2.59, 2.8, 2.86]}, "next_atom_beyond_those_A": 3.18, "Voronoi_volume_A3": 18.7, "Bader_charge_e": 0.04}, "top_over_the_lowest_form_eV": {"r²SCAN": 1.56}}, {"hop": 4, "between_forms": ["J", "E"], "atoms_that_move_A": [["Ir", 2.74]], "Ir_at_the_top": {"height_A": 1.11, "neighbours_A": {"Rh": [2.45], "Ir": [2.54, 2.58, 2.59, 2.8, 2.87]}, "next_atom_beyond_those_A": 3.16, "Voronoi_volume_A3": 18.6, "Bader_charge_e": 0.03}, "top_over_its_two_ends_eV": {"r²SCAN": [0.86, 1.43]}, "top_over_the_lowest_form_eV": {"r²SCAN": 1.58}}, {"hop": 5, "between_forms": ["one that isn't listed", "one that isn't listed"], "atoms_that_move_A": [["Ir", 2.22], ["Ir", 1.89]], "Ir_at_the_top": {"height_A": 1.27, "neighbours_A": {"Ir": [2.46, 2.54, 2.55, 2.56, 2.59, 2.66]}, "next_atom_beyond_those_A": 3.11, "Voronoi_volume_A3": 16.8, "Bader_charge_e": 0.02}, "top_over_the_lowest_form_eV": {"r²SCAN": 1.79}}, {"hop": 6, "between_forms": ["K", "F"], "atoms_that_move_A": [["Rh", 2.23], ["Ir", 1.88]], "Rh_at_the_top": {"height_A": 1.45, "neighbours_A": {"Ir": [2.49, 2.51, 2.53, 2.6, 2.63, 2.78, 2.97]}, "next_atom_beyond_those_A": 3.21, "Voronoi_volume_A3": 17.0, "Bader_charge_e": 0.13}, "top_over_its_two_ends_eV": {"r²SCAN": [0.84, 1.64]}, "top_over_the_lowest_form_eV": {"r²SCAN": 1.79}}, {"hop": 7, "between_forms": ["I", "G"], "atoms_that_move_A": [["Ir", 2.44]], "Ir_at_the_top": {"height_A": 0.92, "neighbours_A": {"Ir": [2.48, 2.48, 2.51, 2.57, 2.58, 2.87]}, "next_atom_beyond_those_A": 3.49, "Voronoi_volume_A3": 18.5, "Bader_charge_e": 0.04}, "top_over_its_two_ends_eV": {"r²SCAN": [1.14, 1.57]}, "top_over_the_lowest_form_eV": {"r²SCAN": 1.83}}], "lowest_route_along_[001]": {"hops_in_a_repeat": 20, "repeat_A": {"[001]": 3.85, "[1-20]": 0.0}, "highest_hop": 4, "migration_barrier_eV": {"r²SCAN": 1.58, "PBEsol": 1.44, "RPBE": 1.41}}, "lowest_route_along_[1-20]": {"hops_in_a_repeat": 14, "repeat_A": {"[001]": 1.92, "[1-20]": 4.3}, "highest_hop": 7, "migration_barrier_eV": {"r²SCAN": 1.83, "PBEsol": 1.81, "RPBE": 1.67}}}, {"defect": "Rh as an interstitial, or on a site beside an interstitial Ir atom", "searched": {"PET-MAD": {"starts": 146, "forms": 36, "paths": 913}, "r²SCAN": {"forms": 14, "paths": 9, "further_tops_looked_at": 4}}, "forms": [{"form": "A", "Rh": {"height_A": 0.08, "neighbours_A": {"Ir": [2.74, 2.76, 2.78, 2.78, 2.84, 2.87, 2.87, 2.9, 2.93, 2.97, 2.99, 3.05, 3.08]}, "next_atom_beyond_those_A": 3.76, "Voronoi_volume_A3": 17.1, "from_the_nearest_Ir_site_A": 0.11, "Bader_charge_e": 0.14}, "Ir_atom_farthest_off_a_site": {"height_A": 0.08, "neighbours_A": {"Ir": [2.39, 2.41, 2.52, 2.53, 2.54, 2.55, 2.62, 2.75], "Rh": [2.74]}, "next_atom_beyond_those_A": 3.12, "Voronoi_volume_A3": 13.1, "from_the_nearest_Ir_site_A": 2.09}, "Rh_to_that_A": 2.74, "host_atoms_well_off_their_sites": 1, "over_the_lowest_form_eV": {"r²SCAN": 0.0}}, {"form": "B", "Rh": {"height_A": 0.06, "neighbours_A": {"Ir": [2.38, 2.39, 2.52, 2.52, 2.53, 2.53, 2.62, 2.74, 2.74]}, "next_atom_beyond_those_A": 3.16, "Voronoi_volume_A3": 13.0, "from_the_nearest_Ir_site_A": 2.11, "Bader_charge_e": 0.0}, "over_the_lowest_form_eV": {"r²SCAN": 0.09}}, {"form": "C", "Rh": {"height_A": 0.03, "neighbours_A": {"Ir": [2.26, 2.39, 2.39, 2.55, 2.55, 2.82, 2.86, 2.86]}, "next_atom_beyond_those_A": 3.26, "Voronoi_volume_A3": 14.9, "from_the_nearest_Ir_site_A": 1.17, "Bader_charge_e": 0.11}, "host_atoms_well_off_their_sites": 1, "over_the_lowest_form_eV": {"r²SCAN": 1.04}}], "lowest_form_over_the_lowest_state_of_Rh_here_eV": {"r²SCAN": 1.9, "PBEsol": 1.91, "RPBE": 1.69}, "main_hops": [{"hop": 1, "between_forms": ["B", "C"], "atoms_that_move_A": [["Rh", 1.74], ["Ir", 1.07]], "Rh_at_the_top": {"height_A": 0.03, "neighbours_A": {"Ir": [2.34, 2.34, 2.43, 2.55, 2.69, 2.71, 2.83, 2.84, 3.03, 3.04]}, "next_atom_beyond_those_A": 3.64, "Voronoi_volume_A3": 14.1, "Bader_charge_e": 0.05}, "top_over_its_two_ends_eV": {"r²SCAN": [1.21, 0.25]}, "top_over_the_lowest_form_eV": {"r²SCAN": 1.29}}, {"hop": 2, "between_forms": ["C", "A"], "atoms_that_move_A": [["Ir", 1.78], ["Rh", 1.11]], "Rh_at_the_top": {"height_A": 0.04, "neighbours_A": {"Ir": [2.51, 2.62, 2.63, 2.64, 2.65, 2.89, 2.94, 2.97, 2.98, 3.03, 3.05]}, "next_atom_beyond_those_A": 3.42, "Voronoi_volume_A3": 16.4, "Bader_charge_e": 0.14}, "top": "A saddle that converged only to 0.18 eV/Å.", "top_over_its_two_ends_eV": {"r²SCAN": [0.26, 1.3]}, "top_over_the_lowest_form_eV": {"r²SCAN": 1.3}}, {"hop": 3, "between_forms": ["A", "B"], "atoms_that_move_A": [["Ir", 2.56], ["Rh", 2.42]], "Rh_at_the_top": {"height_A": 0.04, "neighbours_A": {"Ir": [2.3, 2.47, 2.47, 2.56, 2.56, 2.79, 2.81, 2.94, 2.94]}, "next_atom_beyond_those_A": 3.36, "Voronoi_volume_A3": 14.9, "Bader_charge_e": 0.12}, "top_over_its_two_ends_eV": {"r²SCAN": [1.63, 1.55]}, "top_over_the_lowest_form_eV": {"r²SCAN": 1.63}}], "lowest_route_along_[001]": {"hops_in_a_repeat": 5, "repeat_A": {"[001]": 3.84, "[1-20]": 0.0}, "highest_hop": 2, "migration_barrier_eV": {"r²SCAN": 1.3, "PBEsol": 1.33, "RPBE": 1.23}}, "lowest_route_along_[1-20]": {"hops_in_a_repeat": 3, "repeat_A": {"[001]": 1.92, "[1-20]": 4.3}, "highest_hop": 3, "migration_barrier_eV": {"r²SCAN": 1.63, "PBEsol": 1.73, "RPBE": 1.55}}}], "result": {"in the perfect crystal": {"carried_in_r²SCAN_by": "Rh in place of Ir, with one Ir vacancy", "activation_energy_eV": {"r²SCAN": 4.33, "PBEsol": 4.71, "RPBE": 4.06}}, "along [001]": {"carried_in_r²SCAN_by": "Rh in place of Ir, with one Ir vacancy", "activation_energy_eV": {"r²SCAN": 2.89, "PBEsol": 3.01, "RPBE": 2.67}}, "along [1-20]": {"carried_in_r²SCAN_by": "Rh in place of Ir, with one Ir vacancy", "activation_energy_eV": {"r²SCAN": 3.14, "PBEsol": 3.38, "RPBE": 2.93}}, "segregation_energy_eV_negative_if_bound": {"r²SCAN": -0.12, "PBEsol": -0.09, "RPBE": -0.14}, "easiest_top_over_the_lowest_state_in_the_perfect_crystal_eV": {"r²SCAN": 2.77, "PBEsol": 2.92, "RPBE": 2.53}, "easiest_direction_less_the_perfect_crystal_eV": {"r²SCAN": -1.44, "PBEsol": -1.69, "RPBE": -1.39}, "agreement": "The methods agree on the sign. In r²SCAN, PBEsol and RPBE the activation energy is lower along the boundary. They span 0.30 eV, or 18% of the largest.", "with_the_segregation_energy_counted": {"about": "That difference plus the segregation energy is the change in the activation energy of the flux of Rh, while it's dilute and in equilibrium with the perfect crystal. A strongly bound one soon fills its sites, and then gains less.", "easiest_direction_less_the_perfect_crystal_eV": {"r²SCAN": -1.56, "PBEsol": -1.79, "RPBE": -1.53}, "agreement": "The methods agree on the sign. In r²SCAN, PBEsol and RPBE that flux has a lower activation energy along the boundary. They span 0.26 eV, or 15% of the largest."}, "log10_rates": {"about": "The common logarithm of (kT/h) exp(−E/kT), per second, with that activation energy as E. The prefactor is assumed, and entropies and correlation are left out, so it may be off by a few powers of ten.", "at_100_C": {"easiest direction": {"r²SCAN": -26.1, "PBEsol": -27.8, "RPBE": -23.2, "spread": 4.6}, "perfect crystal": {"r²SCAN": -45.6, "PBEsol": -50.7, "RPBE": -41.9, "spread": 8.8}}, "at_400_C": {"easiest direction": {"r²SCAN": -8.5, "PBEsol": -9.4, "RPBE": -6.8, "spread": 2.6}, "perfect crystal": {"r²SCAN": -19.3, "PBEsol": -22.1, "RPBE": -17.2, "spread": 4.9}}}}, "structures": {"of": "Rh in place of Ir, with one Ir vacancy, at the boundary, relaxed in r²SCAN", "cell_A": [[9.6125, 4.2988, 0.0], [0.0, 8.5976, 0.0], [0.0, 0.0, 26.6006]], "boundary_at_z_A": 13.3, "symbols": "Ir Ir Ir Ir Ir Ir Ir Ir Ir Ir Ir Ir Ir Ir Ir Ir Ir Ir Ir Ir Ir Ir Ir Ir Ir Ir Ir Ir Ir Ir Ir Ir Ir Ir Ir Ir Ir Ir Ir Ir Ir Ir Ir Ir Ir Ir Ir Ir Ir Ir Ir Ir Ir Ir Ir Ir Ir Ir Ir Ir Ir Ir Ir Ir Ir Ir Ir Ir Ir Ir Ir Ir Ir Ir Ir Ir Ir Ir Ir Ir Ir Ir Ir Ir Ir Ir Ir Ir Ir Ir Ir Ir Ir Ir Ir Ir Ir Ir Ir Ir Ir Ir Ir Ir Ir Ir Ir Ir Ir Ir Ir Ir Ir Ir Ir Ir Ir Ir Ir Ir Ir Ir Ir Ir Ir Ir Ir Ir Ir Ir Ir Ir Ir Ir Ir Ir Ir Ir Ir Ir Ir Ir Ir Ir Ir Ir Ir Ir Rh", "lowest_form_A": [[3.84, 0.48, 1.17], [3.84, 3.02, 1.84], [3.84, 3.0, 24.7], [3.84, 0.45, 25.37], [1.92, 2.21, 26.58], [5.77, 4.78, 1.17], [5.77, 7.32, 1.84], [5.77, 7.3, 24.7], [5.77, 4.75, 25.37], [3.84, 6.51, 26.58], [7.69, 9.08, 1.17], [7.69, 11.62, 1.84], [7.69, 11.59, 24.7], [7.69, 9.05, 25.37], [5.77, 10.81, 26.58], [9.61, 4.78, 1.17], [9.61, 7.32, 1.84], [9.61, 7.3, 24.7], [9.61, 4.75, 25.37], [7.69, 6.51, 26.58], [11.54, 9.08, 1.17], [11.54, 11.62, 1.84], [11.54, 11.59, 24.7], [11.54, 9.05, 25.37], [9.61, 10.81, 26.58], [1.92, 1.3, 2.75], [1.92, 3.86, 3.64], [3.85, 2.16, 4.46], [1.92, 0.44, 5.33], [1.93, 3.02, 6.23], [3.85, 1.31, 7.02], [3.87, 3.91, 7.94], [1.92, 2.18, 8.79], [3.84, 0.48, 9.6], [3.86, 3.06, 10.48], [1.92, 1.32, 11.38], [1.9, 3.87, 12.06], [1.92, 3.81, 14.46], [1.92, 1.28, 15.14], [3.85, 3.0, 16.02], [3.85, 0.44, 16.93], [1.93, 2.14, 17.74], [3.85, 3.86, 18.61], [3.85, 1.28, 19.52], [1.93, 2.99, 20.3], [1.92, 0.4, 21.2], [3.85, 2.13, 22.08], [1.92, 3.83, 22.89], [1.92, 1.27, 23.79], [3.84, 5.6, 2.75], [3.84, 8.16, 3.65], [5.77, 6.46, 4.47], [3.84, 4.74, 5.34], [3.84, 7.31, 6.24], [5.77, 5.61, 7.07], [5.77, 8.18, 7.93], [3.87, 6.45, 8.8], [5.76, 7.32, 10.49], [3.86, 5.6, 11.38], [3.84, 8.16, 12.05], [5.77, 6.4, 13.22], [3.85, 8.11, 14.46], [3.85, 5.57, 15.11], [5.77, 7.3, 16.03], [5.77, 4.72, 16.89], [3.85, 6.43, 17.74], [5.77, 8.16, 18.62], [5.77, 5.58, 19.51], [3.85, 7.28, 20.3], [3.85, 4.7, 21.2], [5.77, 6.43, 22.08], [3.84, 8.13, 22.89], [3.84, 5.57, 23.78], [5.77, 9.9, 2.75], [5.77, 12.46, 3.65], [7.69, 10.76, 4.46], [5.77, 9.03, 5.33], [5.77, 11.64, 6.26], [7.69, 9.91, 7.02], [7.66, 12.5, 7.94], [5.77, 10.8, 8.8], [7.69, 9.08, 9.59], [7.67, 11.66, 10.48], [5.77, 9.94, 11.36], [5.76, 12.54, 11.96], [7.71, 10.67, 13.3], [5.78, 12.41, 14.39], [5.77, 9.88, 15.13], [7.69, 11.59, 16.02], [7.69, 9.03, 16.93], [5.77, 10.74, 17.74], [7.69, 12.46, 18.61], [7.69, 9.88, 19.52], [5.77, 11.58, 20.3], [5.77, 9.0, 21.2], [7.69, 10.73, 22.08], [5.77, 12.43, 22.89], [5.77, 9.87, 23.78], [7.69, 5.6, 2.75], [7.69, 8.16, 3.65], [9.62, 6.46, 4.47], [7.69, 4.74, 5.34], [7.69, 7.31, 6.24], [9.62, 5.6, 7.02], [9.61, 8.19, 7.92], [7.66, 6.45, 8.8], [9.58, 4.78, 9.58], [9.61, 7.33, 10.48], [7.67, 5.6, 11.38], [7.69, 8.16, 12.05], [9.61, 6.4, 13.27], [7.69, 8.12, 14.46], [7.69, 5.58, 15.11], [9.61, 7.29, 16.04], [9.61, 4.74, 16.93], [7.69, 6.43, 17.74], [9.61, 8.16, 18.61], [9.62, 5.58, 19.52], [7.69, 7.28, 20.3], [7.69, 4.7, 21.2], [9.61, 6.43, 22.08], [7.69, 8.13, 22.89], [7.69, 5.57, 23.78], [9.61, 9.9, 2.75], [9.61, 12.46, 3.64], [11.53, 10.76, 4.47], [9.61, 9.03, 5.33], [9.6, 11.62, 6.23], [11.53, 9.9, 7.02], [11.54, 12.49, 7.92], [9.61, 10.78, 8.79], [11.56, 9.08, 9.58], [11.54, 11.63, 10.49], [9.6, 9.92, 11.39], [9.62, 12.47, 12.06], [11.54, 10.7, 13.26], [9.62, 12.4, 14.46], [9.62, 9.87, 15.13], [11.54, 11.59, 16.04], [11.54, 9.03, 16.93], [9.61, 10.74, 17.74], [11.54, 12.46, 18.62], [11.53, 9.88, 19.52], [9.61, 11.59, 20.3], [9.61, 9.0, 21.21], [11.54, 10.73, 22.08], [9.61, 12.43, 22.89], [9.61, 9.87, 23.79], [3.82, 2.08, 13.28]], "top_of_the_easiest_route_A": [[3.84, 0.48, 1.17], [3.84, 3.02, 1.84], [3.84, 3.0, 24.7], [3.84, 0.45, 25.37], [1.92, 2.21, 26.58], [5.77, 4.78, 1.17], [5.77, 7.32, 1.84], [5.77, 7.3, 24.7], [5.77, 4.75, 25.37], [3.84, 6.51, 26.58], [7.69, 9.08, 1.17], [7.69, 11.62, 1.84], [7.69, 11.59, 24.7], [7.69, 9.05, 25.37], [5.77, 10.81, 26.58], [9.61, 4.78, 1.17], [9.61, 7.32, 1.84], [9.61, 7.3, 24.7], [9.61, 4.75, 25.37], [7.69, 6.51, 26.58], [11.54, 9.08, 1.17], [11.54, 11.62, 1.84], [11.54, 11.59, 24.7], [11.54, 9.05, 25.37], [9.61, 10.81, 26.58], [1.92, 1.3, 2.76], [1.91, 3.86, 3.65], [3.83, 2.16, 4.46], [1.91, 0.44, 5.33], [1.9, 3.03, 6.25], [3.82, 1.32, 7.02], [3.82, 3.91, 7.94], [1.9, 2.19, 8.82], [3.82, 0.49, 9.61], [3.8, 3.05, 10.54], [1.89, 1.33, 11.43], [3.83, 2.16, 13.35], [2.66, 4.48, 14.41], [1.94, 1.29, 15.15], [3.87, 2.97, 16.06], [3.88, 0.42, 16.92], [1.94, 2.13, 17.72], [3.87, 3.86, 18.6], [3.86, 1.27, 19.52], [1.94, 2.98, 20.29], [1.93, 0.4, 21.2], [3.86, 2.13, 22.08], [1.93, 3.83, 22.89], [1.93, 1.27, 23.78], [3.84, 5.6, 2.76], [3.84, 8.16, 3.65], [5.76, 6.46, 4.46], [3.83, 4.74, 5.35], [3.82, 7.32, 6.25], [5.75, 5.62, 7.02], [5.74, 8.21, 7.93], [3.81, 6.48, 8.82], [5.74, 4.79, 9.61], [5.73, 7.35, 10.5], [3.82, 5.62, 11.47], [3.82, 8.18, 12.08], [5.8, 6.45, 13.3], [3.9, 8.08, 14.49], [5.76, 7.25, 16.01], [5.79, 4.74, 16.93], [3.88, 6.42, 17.73], [5.8, 8.15, 18.61], [5.8, 5.58, 19.5], [3.86, 7.28, 20.3], [3.86, 4.7, 21.2], [5.78, 6.43, 22.08], [3.86, 8.12, 22.88], [3.85, 5.57, 23.78], [5.76, 9.9, 2.75], [5.76, 12.46, 3.65], [7.68, 10.76, 4.46], [5.75, 9.04, 5.34], [5.74, 11.63, 6.25], [7.66, 9.92, 7.03], [7.66, 12.5, 7.93], [5.72, 10.79, 8.81], [7.66, 9.09, 9.61], [7.65, 11.65, 10.5], [5.73, 9.94, 11.44], [5.74, 12.5, 12.09], [7.67, 10.72, 13.3], [5.76, 12.42, 14.5], [5.8, 9.87, 15.15], [7.72, 11.58, 16.02], [7.72, 9.03, 16.92], [5.8, 10.72, 17.75], [7.71, 12.45, 18.62], [7.71, 9.87, 19.52], [5.78, 11.58, 20.3], [5.79, 9.0, 21.21], [7.7, 10.73, 22.08], [5.78, 12.43, 22.89], [5.77, 9.87, 23.78], [7.68, 5.6, 2.75], [7.68, 8.16, 3.65], [9.6, 6.46, 4.46], [7.68, 4.74, 5.34], [7.67, 7.33, 6.24], [9.59, 5.62, 7.02], [9.59, 8.2, 7.94], [7.66, 6.48, 8.79], [9.59, 4.79, 9.6], [9.57, 7.33, 10.53], [7.65, 5.62, 11.39], [7.65, 8.17, 12.08], [9.57, 6.35, 13.26], [7.74, 8.11, 14.48], [7.68, 5.58, 15.13], [9.67, 7.28, 15.97], [9.64, 4.73, 16.93], [7.74, 6.43, 17.73], [9.64, 8.15, 18.6], [9.63, 5.57, 19.52], [7.72, 7.28, 20.29], [7.71, 4.7, 21.21], [9.62, 6.43, 22.08], [7.7, 8.13, 22.89], [7.7, 5.57, 23.78], [9.61, 9.9, 2.76], [9.6, 12.46, 3.65], [11.52, 10.76, 4.47], [9.6, 9.04, 5.34], [9.59, 11.62, 6.25], [11.51, 9.91, 7.05], [11.51, 12.51, 7.93], [9.59, 10.78, 8.81], [11.5, 9.06, 9.68], [11.51, 11.64, 10.53], [9.54, 9.91, 11.42], [9.55, 12.47, 12.06], [11.52, 10.94, 13.2], [9.64, 12.45, 14.47], [9.7, 9.85, 15.1], [11.6, 11.56, 16.0], [11.58, 9.02, 16.89], [9.63, 10.71, 17.73], [11.56, 12.45, 18.61], [11.56, 9.87, 19.48], [9.63, 11.58, 20.28], [9.63, 9.0, 21.2], [11.55, 10.72, 22.08], [9.62, 12.43, 22.89], [9.62, 9.87, 23.78], [1.83, 3.85, 12.2]]}, "run_times": ["search for forms and paths on the learned potential PET-MAD, 30 runs (107 to 151 atoms): 3 to 2,526 s each on 8 vCPUs (AMD EPYC, Intel Xeon).", "search for forms and paths on the learned potential PET-MAD, 2 runs (149 to 151 atoms): 4,667 to 5,535 s each on 16 vCPUs (AMD EPYC).", "force constants on the learned potential PET-MAD, from which DFT's optimiser starts, 36 runs (149 to 151 atoms): 42 to 240 s each on 8 vCPUs (AMD EPYC, Intel Xeon).", "r²SCAN relaxations of forms, paths and saddles in the DFT code, 40 runs (149 to 151 atoms): 15 to 158 s each on one H100.", "r²SCAN single point, with a search for lower electronic states, in the DFT code, 34 runs (107 to 151 atoms): 42 to 94 s each on one H100.", "PBEsol stresses of the perfect crystal, for its lattice, in the DFT code (1 atoms): 5 s on 16 vCPUs (AMD EPYC).", "PBEsol single point, with a search for lower electronic states, in the DFT code, 11 runs (149 to 151 atoms): 25 to 41 s each on one H100.", "RPBE stresses of the perfect crystal, for its lattice, in the DFT code (1 atoms): 5 s on 16 vCPUs (AMD EPYC).", "RPBE single point, with a search for lower electronic states, in the DFT code, 11 runs (149 to 151 atoms): 26 to 38 s each on one H100.", "r²SCAN single point, with a search for lower electronic states, in the DFT code, 2 runs (108 to 150 atoms): 49 to 64 s each on one H200.", "PBEsol single point, with a search for lower electronic states, in the DFT code (150 atoms): 604 s on 16 vCPUs (AMD EPYC).", "RPBE single point, with a search for lower electronic states, in the DFT code (150 atoms): 713 s on 16 vCPUs (Intel Xeon 6975P-C).", "r²SCAN relaxations of forms, paths and saddles in the DFT code, 10 runs (107 to 108 atoms): 342 to 1,421 s each on 8 vCPUs (AMD EPYC 9755).", "PBEsol single point, with a search for lower electronic states, in the DFT code, 5 runs (107 to 108 atoms): 206 to 342 s each on 8 vCPUs (AMD EPYC, AMD EPYC 9755).", "RPBE single point, with a search for lower electronic states, in the DFT code, 5 runs (107 to 108 atoms): 249 to 523 s each on 8 vCPUs (AMD EPYC, AMD EPYC 9755)."]}